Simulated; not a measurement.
{"material": "amorphous SiO₂/largely crystalline HfO₂ with an oxide layer of 75% Pa and 25% Eu", "family": "dipole layers between amorphous silica and largely crystalline hafnia", "design": {"dopant": "Pa", "codopant": "Eu", "share": 25}, "added_cations_1e14_per_cm2": {"Eu": 1.81, "Pa": 5.44}, "method": "Learned potentials made this structure. NEP89 quenched the two films, and PET-MAD relaxed them, and then, with every mass set to 25 u, melted the middle of the stack at 5000 K, held it at 3200 K for 4.5 ps, cooled it to 1400 K in 9 ps and then to 100 K, and relaxed it. r²SCAN in VASP at 420 eV (PAW, Γ point, dipole correction) then relaxed it for up to 12 steps, towards 0.12 eV/Å. Atoms tagged 0 stayed where the potentials put them, and those tagged 2 moved as one body. A threshold shift is the vacuum step of a blank, which is the same stack with a layer of HfO₂, less this stack's. The learned potential is poor for open 4f shells, so it melted Y in place of Eu, and only the DFT relaxation tells the two apart. There Eu is trivalent, with its 4f electrons held in the core, so their levels are left out of the gap. Our DFT code has no PAW file of Eu, Gd or Yb with 4f in the core, so VASP calculated these cells. The undoped ones are our DFT code's.", "check_against_measurements": "This method missed its check: for six elements, differences between mean shifts were 0.32 V off, where 0.25 was allowed and predicting no change gives 0.44. That supports a large change's direction, and not its size. The other quantities are unchecked. No measured shift was compared for Eu. No measured shift was compared for Pa.", "limits": "There is no silicon channel, gate metal or fixed charge, and the layer was put at the interface by hand. The potentials have no explicit long-range electrostatics. PET-MAD's energies favour large dipoles more than r²SCAN's do, so it probably exaggerates differences between layers. The slab's free faces can set its gap. The melt's height is fixed by an assumed volume for each oxide, which the added thickness mostly repeats.", "note": "This is one small glass. Its step scatters from glass to glass by 0.6 to 1.2 V, depending on the layer, so only the mean of many is a prediction. A state's shares are of its weight inside VASP's PAW spheres, and another division would give other shares.", "zero_of_the_shifts": "The blank only adds HfO₂ to HfO₂, which should shift nothing, yet its vacuum step lies 0.26 ± 0.05 V from that of the stack with no layer, for an unknown cause. So the zero of these shifts is unsure by about that much, and those from the blank were mostly more negative than the measured ones.", "threshold_shift_of_all_cells_V": {"mean": -0.34, "standard_error": 0.055, "cells": 128, "mean_from_the_stack_with_no_layer": -0.075}, "r2SCAN": {"vacuum_step_hafnia_less_silica_eV": -1.44, "slab_gap_eV": 2.82, "highest_filled_state_shares": {"Si": 0.0, "O": 0.88, "Hf": 0.07, "Pa": 0.04, "Eu": 0.0}, "lowest_empty_state_shares": {"Si": 0.0, "O": 0.03, "Hf": 0.01, "Pa": 0.96, "Eu": 0.0}, "threshold_shift_V": -0.253, "largest_force_left_eV_per_angstrom": 0.235, "dopants": {"Eu": {"effective_coordination_number": 4.49, "oxygen_bond_angstrom": 2.274, "share_of_its_oxygens_on_Si": 0.6, "share_of_its_oxygens_on_Hf": 0.4}, "Pa": {"effective_coordination_number": 5.64, "oxygen_bond_angstrom": 2.2, "share_of_its_oxygens_on_Si": 0.21, "share_of_its_oxygens_on_Hf": 0.76}}, "Si_O_Si_bridges": 42, "oxygens_on_one_Si": 12, "O_O_bonds": 0}, "structure_from_the_learned_potentials": {"cell_angstrom": [10.5, 10.5, 30.0], "elements": "Si O O O O O Si O O O O O Si Si O Si O O O Si O O O Si O Si Si Si O O Si Si O Si Si Si O O O Si Si O Si O O Si O O O O O Si O Si O O O O Si O Si O Si O O O O O O O O O O O O O O O Hf Hf O O O O O Hf Hf Hf Hf O O O O O O O Hf O Hf Hf O Hf O Hf Hf O O O O O Hf O O O O O O Hf O O O Hf O O Hf Hf O Hf O O Hf O Hf Hf O Hf O O O O O O Hf Hf Pa O O O Pa O Pa O O O Eu O Eu O Pa O O Pa O O O O O O Pa O", "tags": "11011111001111111000010010000111011000100000100000101010101000101110011111122212122121211121221121222221222111211212211212111112221221221112221111111111111111111111111111", "positions_angstrom": [[0.539, 0.489, 11.355], [2.416, 3.69, 11.956], [5.498, 1.942, 7.927], [5.316, 8.358, 12.246], [10.404, 1.604, 10.328], [3.818, 7.245, 10.395], [3.197, 5.855, 9.707], [0.716, 6.56, 19.246], [8.62, 5.064, 6.828], [3.021, 6.167, 8.134], [4.093, 4.59, 10.177], [8.115, 4.782, 11.763], [5.375, 7.674, 10.778], [9.136, 4.296, 12.92], [7.6, 9.363, 12.96], [8.982, 8.681, 12.435], [6.278, 6.353, 10.889], [2.45, 4.68, 5.925], [6.457, 4.384, 8.156], [3.416, 8.642, 6.388], [3.221, 0.674, 7.567], [8.316, 5.857, 9.336], [1.993, 8.897, 7.184], [6.089, 3.212, 7.105], [9.901, 8.825, 18.858], [8.752, 9.887, 7.45], [2.376, 6.126, 6.619], [6.188, 8.374, 7.939], [5.011, 3.895, 6.102], [3.797, 1.975, 10.082], [1.597, 5.119, 12.064], [3.839, 3.263, 11.125], [9.232, 0.253, 6.15], [7.885, 6.104, 10.874], [10.376, 1.893, 13.909], [0.744, 7.982, 7.711], [3.233, 3.182, 7.92], [9.786, 8.64, 7.622], [0.956, 7.779, 9.277], [7.53, 5.58, 7.943], [8.826, 3.444, 6.729], [0.48, 1.343, 7.767], [0.002, 1.269, 6.208], [3.533, 9.895, 5.358], [1.784, 5.711, 10.525], [3.462, 3.5, 6.321], [7.404, 2.807, 6.257], [4.726, 8.61, 7.322], [8.807, 0.345, 8.769], [3.287, 2.171, 5.414], [4.492, 9.076, 17.109], [3.953, 1.818, 8.469], [7.108, 7.062, 13.99], [2.821, 0.724, 5.961], [3.959, 2.611, 16.334], [9.991, 2.781, 5.801], [4.685, 2.908, 12.422], [9.069, 2.975, 8.271], [5.342, 7.979, 16.296], [6.768, 6.92, 7.521], [9.789, 1.638, 8.828], [0.836, 6.633, 6.781], [6.365, 8.422, 13.523], [7.237, 9.408, 7.276], [2.038, 6.384, 12.981], [1.839, 10.18, 10.927], [9.16, 2.689, 13.175], [3.229, 7.18, 5.707], [1.272, 0.677, 5.447], [8.673, 7.446, 11.39], [4.146, 0.859, 14.413], [5.999, 8.559, 9.559], [1.086, 3.934, 19.551], [9.161, 5.323, 20.984], [0.815, 1.708, 20.605], [10.027, 5.362, 24.593], [1.97, 5.368, 24.632], [7.538, 3.619, 22.824], [4.885, 3.671, 20.486], [0.822, 0.112, 24.213], [4.921, 5.697, 18.612], [10.064, 3.611, 22.635], [1.971, 8.861, 24.632], [6.908, 0.114, 19.068], [4.772, 5.374, 24.574], [10.138, 10.494, 20.394], [3.402, 8.866, 23.097], [2.197, 1.972, 19.177], [2.413, 5.393, 19.173], [8.915, 8.823, 16.452], [4.773, 1.873, 24.575], [3.866, 8.971, 20.975], [10.064, 7.113, 22.636], [4.813, 7.118, 22.615], [1.367, 8.417, 16.822], [8.196, 7.077, 19.242], [8.655, 5.369, 23.12], [3.886, 0.738, 18.573], [8.654, 1.869, 23.12], [0.822, 7.114, 24.214], [7.54, 7.121, 22.824], [6.063, 0.122, 24.207], [4.772, 8.871, 24.571], [4.358, 4.534, 16.892], [0.824, 3.613, 24.214], [2.284, 0.114, 22.814], [4.812, 3.617, 22.619], [0.983, 2.32, 17.524], [6.757, 7.628, 17.038], [3.508, 5.32, 20.964], [6.064, 3.62, 24.207], [4.521, 6.604, 16.01], [0.824, 2.956, 14.735], [7.212, 5.371, 24.637], [6.333, 3.931, 17.304], [2.286, 3.617, 22.817], [10.027, 8.87, 24.592], [7.475, 1.91, 18.015], [2.181, 0.426, 16.06], [1.974, 1.863, 24.632], [9.147, 0.597, 18.27], [6.064, 7.121, 24.204], [5.553, 8.85, 14.862], [6.196, 5.348, 20.668], [4.385, 0.512, 16.475], [7.922, 8.924, 18.33], [8.837, 1.732, 21.004], [3.403, 1.866, 23.1], [7.214, 1.873, 24.642], [7.536, 0.123, 22.825], [4.813, 7.064, 20.404], [7.212, 8.872, 24.638], [3.402, 5.368, 23.1], [1.569, 8.448, 18.841], [2.284, 7.116, 22.812], [8.654, 8.872, 23.118], [8.707, 9.013, 21.034], [3.169, 7.339, 19.212], [1.351, 0.022, 18.815], [4.811, 0.119, 22.619], [10.032, 1.863, 24.588], [10.062, 0.11, 22.633], [9.812, 7.307, 20.534], [9.912, 3.389, 20.556], [10.302, 3.96, 16.689], [6.048, 8.437, 19.703], [6.231, 2.526, 19.637], [0.851, 8.813, 20.794], [3.285, 2.627, 14.226], [0.852, 1.283, 12.74], [8.87, 6.97, 15.319], [0.077, 4.753, 12.323], [8.836, 4.998, 14.331], [6.258, 1.064, 16.73], [1.496, 8.11, 11.197], [0.327, 5.912, 15.698], [2.316, 6.648, 15.362], [9.887, 8.039, 13.619], [5.127, 10.491, 20.188], [9.957, 0.644, 14.831], [3.429, 4.59, 14.829], [7.232, 5.29, 18.675], [8.752, 3.585, 18.867], [3.581, 3.572, 18.842], [9.962, 9.718, 11.626], [2.408, 5.245, 17.172], [3.718, 1.917, 20.921], [8.868, 2.65, 16.467], [0.319, 0.056, 16.718], [8.642, 5.531, 16.989]]}, "structure_after_r2SCAN": {"cell_angstrom": [10.5, 10.5, 30.0], "elements": "Si O O O O O Si O O O O O Si Si O Si O O O Si O O O Si O Si Si Si O O Si Si O Si Si Si O O O Si Si O Si O O Si O O O O O Si O Si O O O O Si O Si O Si O O O O O O O O O O O O O O O Hf Hf O O O O O Hf Hf Hf Hf O O O O O O O Hf O Hf Hf O Hf O Hf Hf O O O O O Hf O O O O O O Hf O O O Hf O O Hf Hf O Hf O O Hf O Hf Hf O Hf O O O O O O Hf Hf Pa O O O Pa O Pa O O O Eu O Eu O Pa O O Pa O O O O O O Pa O", "tags": "11011111001111111000010010000111011000100000100000101010101000101110011111122212122121211121221121222221222111211212211212111112221221221112221111111111111111111111111111", "positions_angstrom": [[0.613, 0.483, 11.287], [2.507, 3.636, 11.879], [5.498, 1.942, 7.927], [5.352, 8.38, 12.222], [10.435, 1.607, 10.311], [3.866, 7.207, 10.391], [3.238, 5.84, 9.683], [0.915, 6.43, 19.132], [8.62, 5.064, 6.828], [3.021, 6.167, 8.134], [4.173, 4.584, 10.103], [8.19, 4.739, 11.687], [5.41, 7.657, 10.773], [9.195, 4.196, 12.829], [7.658, 9.389, 12.938], [9.034, 8.68, 12.419], [6.328, 6.348, 10.923], [2.45, 4.68, 5.925], [6.457, 4.384, 8.156], [3.416, 8.642, 6.388], [3.221, 0.674, 7.567], [8.339, 5.87, 9.315], [1.993, 8.897, 7.184], [6.089, 3.212, 7.105], [10.131, 8.645, 18.594], [8.752, 9.887, 7.45], [2.376, 6.126, 6.619], [6.188, 8.374, 7.939], [5.011, 3.895, 6.102], [3.808, 1.945, 10.069], [1.658, 5.041, 12.0], [3.93, 3.266, 11.038], [9.232, 0.253, 6.15], [7.932, 6.099, 10.858], [10.483, 1.822, 13.819], [0.744, 7.982, 7.711], [3.233, 3.182, 7.92], [9.786, 8.64, 7.622], [0.948, 7.733, 9.269], [7.53, 5.58, 7.943], [8.826, 3.444, 6.729], [0.48, 1.343, 7.767], [0.002, 1.269, 6.208], [3.533, 9.895, 5.358], [1.824, 5.645, 10.474], [3.462, 3.5, 6.321], [7.404, 2.807, 6.257], [4.726, 8.61, 7.322], [8.807, 0.345, 8.769], [3.287, 2.171, 5.414], [4.72, 8.987, 17.147], [3.953, 1.818, 8.469], [7.171, 7.093, 13.925], [2.821, 0.724, 5.961], [4.126, 2.385, 16.053], [9.991, 2.781, 5.801], [4.812, 2.909, 12.305], [9.069, 2.975, 8.271], [5.477, 7.884, 16.229], [6.768, 6.92, 7.521], [9.789, 1.638, 8.828], [0.836, 6.633, 6.781], [6.414, 8.45, 13.476], [7.237, 9.408, 7.276], [2.126, 6.287, 12.924], [1.88, 10.152, 10.811], [9.249, 2.584, 13.056], [3.229, 7.18, 5.707], [1.272, 0.677, 5.447], [8.723, 7.451, 11.354], [4.324, 0.744, 14.092], [6.021, 8.546, 9.557], [1.039, 3.753, 18.952], [9.136, 5.103, 20.517], [0.905, 1.605, 20.281], [9.982, 5.174, 24.177], [1.925, 5.18, 24.216], [7.494, 3.432, 22.408], [4.938, 3.506, 20.118], [0.777, -0.076, 23.797], [5.201, 5.396, 18.37], [10.02, 3.423, 22.22], [1.927, 8.673, 24.216], [6.893, 0.006, 18.739], [4.727, 5.186, 24.158], [10.23, 10.343, 20.078], [3.358, 8.678, 22.682], [2.287, 1.788, 18.804], [2.456, 5.176, 18.805], [9.16, 8.704, 16.279], [4.729, 1.685, 24.16], [3.643, 8.784, 20.437], [10.019, 6.926, 22.22], [4.768, 6.93, 22.2], [1.619, 8.263, 16.784], [8.256, 6.941, 18.917], [8.61, 5.181, 22.704], [3.984, 0.659, 18.188], [8.61, 1.682, 22.704], [0.778, 6.926, 23.799], [7.496, 6.933, 22.409], [6.018, -0.066, 23.792], [4.727, 8.683, 24.156], [4.58, 4.314, 16.599], [0.779, 3.425, 23.799], [2.239, -0.074, 22.398], [4.767, 3.429, 22.203], [1.058, 1.944, 17.18], [6.967, 7.596, 16.797], [3.528, 5.112, 20.578], [6.02, 3.432, 23.791], [4.669, 6.52, 15.915], [0.907, 2.931, 14.614], [7.167, 5.183, 24.221], [6.515, 3.791, 16.894], [2.242, 3.429, 22.401], [9.983, 8.682, 24.176], [7.596, 1.744, 17.621], [2.395, 0.124, 15.761], [1.929, 1.675, 24.216], [9.207, 0.342, 18.068], [6.02, 6.933, 23.788], [5.547, 8.858, 14.821], [6.233, 5.188, 20.494], [4.546, 0.296, 16.11], [8.113, 8.846, 18.147], [8.893, 1.566, 20.618], [3.359, 1.678, 22.684], [7.17, 1.685, 24.226], [7.492, -0.065, 22.41], [4.905, 6.781, 20.06], [7.167, 8.685, 24.222], [3.358, 5.181, 22.684], [1.854, 8.313, 18.871], [2.239, 6.928, 22.397], [8.61, 8.684, 22.702], [8.72, 8.887, 20.585], [3.372, 7.002, 18.734], [1.514, -0.165, 18.638], [4.766, -0.068, 22.203], [9.987, 1.675, 24.172], [10.018, -0.078, 22.217], [9.851, 7.14, 20.161], [10.016, 3.162, 20.195], [10.443, 3.774, 16.557], [6.072, 8.297, 19.573], [6.445, 2.666, 19.209], [0.874, 8.658, 20.63], [3.424, 2.496, 14.007], [1.006, 1.287, 12.646], [8.925, 6.81, 15.24], [0.144, 4.671, 12.268], [8.858, 4.89, 14.235], [6.422, 0.873, 16.349], [1.467, 8.073, 11.231], [0.359, 5.829, 15.56], [2.424, 6.565, 15.259], [9.945, 7.966, 13.559], [5.099, 10.213, 19.752], [10.146, 0.515, 14.688], [3.772, 4.421, 14.631], [7.412, 4.99, 18.545], [8.925, 3.33, 18.497], [3.65, 3.405, 18.498], [10.024, 9.732, 11.635], [2.511, 4.98, 16.842], [3.787, 1.739, 20.521], [8.993, 2.48, 16.173], [0.535, -0.299, 16.499], [8.803, 5.321, 16.887]]}, "run_times": ["melt and quench of 2 cells with the learned potential PET-MAD, 64 runs (170 atoms): 2,748 to 5,863 s each on 4 vCPUs (AMD EPYC, Intel Xeon).", "r²SCAN relaxation in VASP, 128 runs (170 atoms): 1,240 to 6,112 s each on 16 vCPUs (AMD EPYC, Intel Xeon).", "HSE06 single point in VASP, 4 runs (170 atoms): 1,778 to 3,280 s each on 16 vCPUs (AMD EPYC)."]}